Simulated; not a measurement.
{"formula": "Cu2SiSe3", "space_group": "Cc", "property": "relaxed structure and formation energy", "method": {"name": "r²SCAN", "program": "our DFT code", "known_error": "On compounds other than oxides and halides in our tests, it missed measured formation enthalpies by 0.06 eV per atom and volumes by 1.6% on average. Its competing phases and elements may have used one too. Put on one zero, their energies agreed within 0.13 meV per atom in nine of ten, but about one magnetic run in fifty ended in another state."}, "notes": ["A learned potential took the relaxation's first steps, and DFT finished it. No distortion of lower symmetry was looked for, except any that an order of spins or orbitals brings, so the crystal may be unstable against one.", "The hull is built from a list of measured and predicted phases of these elements, in the same method. Most of those were relaxed by a learned potential and then loosely by DFT, which in a few left the potential's cell as it was.", "In our tests the cohesive energies of 22 transition metals missed by 0.4 eV per atom on average, and a compound carries its elements' errors in proportion.", "A label such as Cu1 counts that element's sites, in the structure's order.", "The formation energy is relative to fcc Cu, diamond Si and trigonal Se.", "r²SCAN puts Cu's and Ag's filled d levels too high, so such a compound's gap is typically 0.6 to 1.1 eV too narrow, and can close."], "caution": "Some of these results are doubtful; see the notes after them.", "structure": {"cell": {"a": 6.676, "b": 11.727, "c": 6.681, "beta": 108.48}, "sites": [["Cu", "4a", 0, 0.0867, 0], ["Cu", "4a", 0.0088, 0.2548, 0.5013], ["Si", "4a", 0.0262, 0.4151, 0.0227], ["Se", "4a", 0.3828, 0.4152, 0.1217], ["Se", "4a", 0.3876, 0.0786, 0.143], ["Se", "4a", 0.3875, 0.2418, 0.6251]], "relaxed_in": "r²SCAN", "before_relaxation": {"source": "a calculated one from the Materials Project", "space_group": "Cc", "cell": {"a": 6.671, "b": 11.724, "c": 6.686, "beta": 108.47}, "sites": [["Cu", "4a", 0, 0.087, 0], ["Cu", "4a", 0.0091, 0.2548, 0.5025], ["Si", "4a", 0.0265, 0.4151, 0.0242], ["Se", "4a", 0.3831, 0.4153, 0.1224], ["Se", "4a", 0.3879, 0.0785, 0.1448], ["Se", "4a", 0.388, 0.2419, 0.6267]]}}, "values": {"formation_energy_eV_per_atom": -0.354, "energy_above_hull_meV_per_atom": 19, "cohesive_energy_eV_per_atom": 3.69, "band_gap_eV": 0.68, "gap_is_direct": true, "least_direct_gap_eV": 0.68, "density_g_per_cm3": 5.25, "volume_Å3_per_atom": 20.67, "magnetic_order": "none", "dimensions_of_bonding": 3, "is_polar": true, "nearest_neighbours_Å": {"Si–Se": 2.26, "Cu–Se": 2.38}, "neighbours": {"Cu1": "4 Se (2 at 2.39, 1 at 2.40 and 1 at 2.46 Å) [CuSe₄ tetrahedron, angles 105 to 115°]", "Cu2": "4 Se (1 at 2.38, 2 at 2.40 and 1 at 2.42 Å) [CuSe₄ tetrahedron]", "Si": "4 Se (2 at 2.26, 1 at 2.38 and 1 at 2.41 Å) [SiSe₄ tetrahedron, angles 106 to 114°]", "Se1": "1 Si at 2.26 Å and 3 Cu (1 at 2.39 and 2 at 2.40 Å)", "Se2": "2 Si at 2.38 and 2.41 Å and 2 Cu at 2.42 and 2.46 Å", "Se3": "1 Si at 2.26 Å and 3 Cu (1 at 2.38, 1 at 2.39 and 1 at 2.40 Å)"}, "shortest_distances_of_other_pairs_Å": {"Cu–Si": 3.71, "Cu–Cu": 3.77, "Si–Si": 3.89}, "lowest_mixture_of_other_formulas": [{"formula": "Cu3SiSe4", "space_group": "I-42m", "share_of_atoms": 0.762, "formation_energy_eV_per_atom": -0.36, "structure_is_from": "OQMD"}, {"formula": "SiSe2", "space_group": "P2_1/c", "share_of_atoms": 0.179, "formation_energy_eV_per_atom": -0.526, "structure_is_by_analogy": true}, {"formula": "Cu4Si", "space_group": "P2_13", "share_of_atoms": 0.059, "formation_energy_eV_per_atom": -0.081, "structure_is_from": "our own calculations"}], "energy_above_that_mixture_meV_per_atom": 19}, "measured": ["Measured: density 5.15 g/cm³ (β, monoclinic).", "Measured: density 5.237 g/cm³ (β, monoclinic, X-ray density)."], "repeats": [{"of": "relaxation and ground state", "report": ["VASP relaxed Cu₂SiSe₃ again in r²SCAN, from our DFT code's structure but with its own starting spins, with VASP's own PAW files and energies of the elements. Our DFT code's values are in brackets.", "It has space group Cc, with a = 6.671 Å (6.676 Å), b = 11.726 Å (11.727 Å), c = 6.674 Å (6.681 Å), β = 108.40° (108.48°), and no atom shifted by more than 0.005 Å within the cell.", "Formation energy: −0.356 eV per atom (−0.354).", "Volume: 20.64 Å³ per atom (20.67).", "Gap: 0.69 eV (0.68)."], "run_times": {"this_calculation": ["The learned potential PET-OMat, finite-difference Hessian to precondition DFT's relaxation (12 atoms): 9 s on 4 vCPUs (AMD EPYC)."]}}], "notes_on_the_results": {"notes": ["With a gap as narrow as this crystal's, r²SCAN can put the wrong valley lowest, as it does in Ge.", "The SiSe₂ in the mixture lies 9 meV per atom below a measured form, which is in space group Ibam (COD 2107125).", "Another structure of this formula, one built by analogy in space group Cmc2_1, lies 4 meV per atom above the crystal, which counts as a tie, and has nearly the same volume.", "The relaxed crystal is itself among the listed phases, one from the Materials Project, and the Materials Project or the COD lists a sample in its space group.", "No moments survive from a start with parallel spins.", "The band gap is direct, at Γ."]}, "run_times": {"relaxation_and_ground_state": ["Our DFT code, r²SCAN single point, 3 runs (12 atoms): from 42 s (180 k-points) to 62 s (192 k-points) on 4 vCPUs (Intel Xeon), summing to 2.5 min.", "Our DFT code, r²SCAN relaxation (12 atoms, 80 k-points, 4 steps): 22 s on 4 vCPUs (AMD EPYC 9R45).", "Our DFT code, r²SCAN single point with band energies, 2 runs (12 atoms, 96 k-points): 18 s (bands at 5 k-points) and 78 s (bands at 150 k-points) on 4 vCPUs.", "Together these used 18 vCPU-minutes."]}}